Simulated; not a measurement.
{"formula": "NaPu2F6", "space_group": "I4/mmm", "property": "magnetic ground state among collinear orders", "method": {"name": "r²SCAN", "program": "dft", "known_error": "On compounds of Ce, Yb and the actinides in our tests, it told rightly whether a magnet has a net moment or is an antiferromagnet in 29 of 41, and gave moments to 30 of 43 that have no magnetic order."}, "notes": ["The moments are spins alone, and a site's is that within a sphere whose radius is about 0.4 of its atom's shortest bond.", "The values with spin–orbit coupling rest on a further run, with no atom moved and the spins started along c. All the others leave it out. A small change in an actinide's spin doesn't show that the coupling matters little.", "A partly filled 5f shell has several states in r²SCAN, and a calculation can end in one that is up to 0.1 eV per atom above the lowest, with another gap and another ranking of the magnetic orders. In our tests, r²SCAN's volumes for metals with moments on plutonium ran from 6% too small to 10% too large.", "The moments on plutonium are the spins alone, without the orbital moment, which opposes the spin and is usually as large or larger. The real moments on plutonium, and their order, may be quite different, and in many such metals they vanish. With five 5f electrons plutonium's real moment is about 1 μB at most, and with six it is zero, so a larger spin here doesn't mean a larger real moment.", "DFT can miss strong correlation in the 5f bands of plutonium, so the real states at the Fermi level may be quite different.", "Without a U, r²SCAN can turn an insulating oxide or halide with moments into a metal.", "r²SCAN can give a metal moments that are too large, or that the real one lacks, and can choose the wrong order."], "caution": "Some of these results are doubtful; see the notes after them.", "structure": {"cell": {"a": 4.028, "c": 17.027}, "sites": [["Na", "2a", 0, 0, 0], ["Pu", "4e", 0, 0, 0.342], ["F", "4d", 0, 0.5, 0.25], ["F", "8g", 0, 0.5, 0.0838]], "relaxed_in": "r²SCAN", "starting_structure": "a calculated one from the Alexandria database"}, "values": {"magnetic_order": "antiferromagnetic", "kind_of_order_is_decided_in_this_method": false, "net_moment_μB_per_formula_unit": 0.0, "site_moments_μB": {"Pu": [4.79, -4.79]}, "with_spin_orbit": {"sizes_of_spin_moments_μB": {"Pu": 4.63}}, "without_it_on_the_same_k_points": {"sizes_of_spin_moments_μB": {"Pu": 4.79}}, "list_of_orders_from_another_structure_or_filling": [{"order": "spins opposed in half of the Pu–Pu pairs at 4.02 Å, half at 4.24 Å and none at 5.39 Å", "energy_meV_per_magnetic_atom": -41}, {"order": "spins opposed in half of the Pu–Pu pairs at 4.02 Å, half at 4.24 Å and all at 5.39 Å", "energy_meV_per_magnetic_atom": -30}, {"order": "spins opposed in all of the Pu–Pu pairs at 4.02 Å, half at 4.24 Å and all at 5.39 Å", "energy_meV_per_magnetic_atom": -4.8}, {"order": "spins opposed in all of the Pu–Pu pairs at 4.02 Å, half at 4.24 Å and none at 5.39 Å", "energy_meV_per_magnetic_atom": -4.8}, {"order": "the ground state's order (spins opposed in none of the Pu–Pu pairs at 4.02 Å, all at 4.24 Å and all at 5.39 Å)", "energy_meV_per_magnetic_atom": -1.7}, {"order": "parallel spins", "energy_meV_per_magnetic_atom": 0}]}, "ground_state": {"method": "r²SCAN", "program": "dft", "energy_above_hull_meV_per_atom": 22}, "notes_on_the_results": {"notes": ["By their coarse meshes of k-points, the list's energies can be several meV off.", "The magnetic order is undecided, since the lowest states are too close to rank with confidence. One of them has a net moment of 11.0 μB per formula unit, and the values are for another. Spins are parallel out to 4.03 Å, and opposed in all of the Pu–Pu pairs at 4.24 Å and in all at 5.38 Å. The spins form alternating (001) layers, 3.1 to 5.4 Å apart.", "This is the lowest state found from 12 collinear starts. The list's distances and energies, per Pu, are from rougher runs with fewer k-points, on the structure to which parallel spins first relaxed. With the two compared states relaxed and with the full k-points, this state lies 1.7 meV per Pu below parallel spins. The order that is lowest in the list ends 1.3 meV per Pu above this one. The list leaves out further states, from −1.7 up.", "Parallel spins gain 44 meV per Pu on leaving the crystal's symmetry, under which the electrons share a degenerate level's orbitals equally. That comes from filling some of those orbitals rather than others, together with the distortion, and mostly from the filling if the atoms hardly move. The comparison of the orders allows for it.", "Spin–orbit coupling, which the search of orders leaves out, splits an f shell's levels by itself, so the real crystal may gain nothing by distorting.", "A distortion to a lower symmetry strains the crystal by up to 0.7% and shifts atoms by up to 0.02 Å, which is averaged out in the structure that is given. Before that averaging, Pu has 8 F at 2.37 to 2.57 Å.", "The list is from before parallel spins gained 44 meV per Pu, so its differences hold much of that gain, and aren't couplings of the spins.", "Spin–orbit coupling takes the ground state's density of states at the Fermi level from 0.63 to 0.81 per eV per atom. So large a change may come from a sharp peak, and is then unreliable."]}}